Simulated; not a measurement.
{"material": "RhTe on Si(111)", "family": "metallic compounds on silicon and germanium", "design": {"semiconductor": "Si", "face": "(111)", "contact": "RhTe"}, "name": "RhTe on Si(111)", "semiconductor": "Si", "semiconductor_face": "(111)", "contact": "RhTe", "contact_structure": "relaxed from COD 4124647", "contact_space_group": "P6_3/mmc", "spin": "none, so any magnetic order is left out", "terminating_element": null, "segregated_element": null, "method": "Periodic cells of alternating semiconductor and contact, each with two interfaces and its own orientation of the contact, which takes the strain. The learned potential PET-MAD chose each cell's endings and arrangement. Our DFT code then relaxed all but the semiconductor's middle in r²SCAN (PAW, 480 eV). A barrier joins r²SCAN's Fermi level to the bulk's HSE06 band edges through the electrostatic potential in that middle, with spin–orbit coupling in the valence edge. It and the interface energy are means of the cell's two interfaces. The interface energy is against the bulk semiconductor and the strained contact, whose strain energy is the learned potential's, at the chemical potentials given, which are in the middle of any range that is left free, and against the pure element for any added atoms. That with no reservoir has each cell at the potentials that favour it least, of those that the two crystals allow. A relaxation has settled once its forces are under 0.12 eV/Å and the next step promises under 0.03 eV, or once they are under 0.35 eV/Å and two steps have gained under 0.03 eV.", "check_against_measurements": {"summary": "This method failed its comparison with measurements on such contacts. Against published barriers of 12 compound contacts on Si and Ge, half of them sputtered nitrides and most with one reading, it was 0.30 eV off (root mean square). The difference between two contacts was 0.36 eV off, which is worse than the 0.26 eV of predicting none, and had the right sign in only 7 of 18 pairs that differ by 0.2 eV or more. Three of the nitrides, including the worst miss, had an amorphous layer at the interface, which the calculation lacks, but it fails without them too. SiGe and interface energies are unchecked. So these values are this method's, and aren't known to be a real contact's.", "properties": {}}, "notes": ["every interface is clean and at 0 K; the search lets the outer 3 to 4 Å of each crystal mix, which for a reactive metal can take up most or all of the contact, as that may be only 11 Å thick", "the search is short and can miss the lowest arrangement, and the barriers have no image lowering or band bending", "the k-mesh is shifted to leave out the zone's centre, so states at a band's very edge aren't sampled; a negative barrier means that the Fermi level lies in the band, and its size is rough", "VASP supplied the band edges' small steps from the k-mesh to the true extrema, and the spin–orbit shift"], "caution": "Some of these results are doubtful; see the notes after them.", "electron_barrier_eV": 0.3, "hole_barrier_eV": 0.82, "hse06_band_gap_eV": 1.12, "interface_energy_J_per_m2": -0.64, "interface_energy_with_no_reservoir_J_per_m2": -0.21, "values_are": "means over the cells", "cells_without_a_result": 0, "barrier_standard_error_eV": 0.14, "barrier_standard_error_is": "from the 0.14 eV by which such a contact's cells usually scatter", "chemical_potentials_against_the_elements_eV": {"Si": 0.0, "Rh": -0.34, "Te": -0.34}, "cells": [{"contact_face": "(0001)", "contact_strains_percent": [-4.4, -4.4], "area_angstrom2": 38.4, "formula": "Rh18Si43Te12", "electron_barrier_eV": 0.3, "hole_barrier_eV": 0.82, "interface_energy_J_per_m2": -0.64, "rough_electron_barriers_at_the_semiconductors_upper_and_lower_faces_from_the_field_in_its_middle_eV": [0.22, 0.37], "depth_of_the_deepest_atom_whose_bonding_differs_from_the_bulks_angstrom": 4.0, "k_mesh": [6, 6, 1], "largest_force_eV_per_angstrom": 0.062, "relaxation_settled": true, "thickest_mixed_layer_angstrom": 0.9, "contact_atoms": 30, "contact_atoms_over_3.6_angstrom_from_the_semiconductors": 18, "structure_from_the_learned_potential": {"lattice_angstrom": [[0.0, 6.662, 0.0], [-5.77, -3.331, 0.0], [0.445, -2.51, 36.449]], "species": ["Rh", "Rh", "Rh", "Te", "Te", "Te", "Rh", "Rh", "Rh", "Si", "Si", "Si", "Si", "Rh", "Si", "Si", "Si", "Si", "Si", "Si", "Si", "Si", "Si", "Si", "Si", "Si", "Si", "Si", "Si", "Si", "Si", "Si", "Si", "Si", "Si", "Si", "Si", "Si", "Si", "Si", "Si", "Si", "Si", "Si", "Si", "Si", "Si", "Si", "Si", "Si", "Rh", "Rh", "Rh", "Si", "Si", "Si", "Rh", "Rh", "Te", "Te", "Te", "Rh", "Rh", "Rh", "Te", "Te", "Te", "Rh", "Rh", "Rh", "Te", "Te", "Te"], "cartesian_positions_angstrom": [[-3.843, 0.012, -15.438], [-1.913, 3.342, -15.437], [0.005, 6.668, -15.44], [-0.005, 2.224, -14.056], [-1.917, -1.089, -14.056], [-3.831, 2.225, -14.057], [-1.962, -0.712, -11.473], [-0.324, 1.985, -11.47], [-3.477, 2.062, -11.473], [-4.281, -0.039, -10.819], [-1.737, 3.732, -10.814], [-5.513, 2.972, -10.813], [-1.927, 1.11, -10.003], [-3.844, 4.444, -9.868], [-1.932, 3.415, -8.324], [-3.893, -0.058, -8.324], [-5.678, 3.312, -8.32], [-1.909, 1.112, -7.584], [-5.756, 1.112, -7.48], [-3.833, 4.443, -7.398], [-1.923, 1.11, -5.104], [-3.846, -2.221, -5.104], [0.0, 4.442, -5.104], [0.0, 2.221, -4.318], [-1.923, -1.11, -4.318], [-3.846, 2.221, -4.318], [0.0, 2.221, -1.963], [-1.923, -1.11, -1.963], [-3.846, 2.221, -1.963], [-3.846, 0.0, -1.178], [0.0, 6.662, -1.178], [-1.923, 3.331, -1.178], [-3.846, 0.0, 1.178], [0.0, 6.662, 1.178], [-1.923, 3.331, 1.178], [-1.923, 1.11, 1.963], [-3.846, -2.221, 1.963], [0.0, 4.442, 1.963], [-1.923, 1.11, 4.318], [-3.846, -2.221, 4.318], [0.0, 4.442, 4.318], [0.0, 2.221, 5.104], [-1.923, -1.11, 5.104], [-3.846, 2.221, 5.104], [-4.044, 2.348, 7.435], [-0.216, 2.314, 7.435], [-2.085, -1.028, 7.512], [-4.021, 0.093, 8.168], [-2.098, 3.368, 8.263], [-0.13, 0.119, 8.261], [-1.166, 5.109, 9.843], [-5.309, -1.144, 9.865], [-3.587, 1.834, 9.864], [-3.118, -0.427, 10.526], [-1.643, 2.916, 10.694], [-5.274, 3.289, 10.69], [-1.454, 0.793, 11.672], [-3.342, 4.19, 11.674], [-3.388, 1.928, 13.451], [-5.298, -1.384, 13.452], [-1.471, 5.276, 13.487], [-5.312, 0.831, 14.869], [-1.46, 0.841, 14.906], [-3.394, 4.15, 14.909], [-3.397, -0.276, 16.422], [-5.314, 3.044, 16.436], [-1.46, 3.055, 16.437], [-5.317, 0.831, 17.934], [-1.474, 0.828, 17.945], [-3.392, 4.162, 17.945], [-5.317, -1.391, 19.432], [-1.471, 5.273, 19.448], [-3.392, 1.942, 19.441]]}, "structure_relaxed_in_r2scan": {"lattice_angstrom": [[0.0, 6.662, 0.0], [-5.77, -3.331, 0.0], [0.416, -2.479, 36.521]], "species": ["Rh", "Rh", "Rh", "Te", "Te", "Te", "Rh", "Rh", "Rh", "Si", "Si", "Si", "Si", "Rh", "Si", "Si", "Si", "Si", "Si", "Si", "Si", "Si", "Si", "Si", "Si", "Si", "Si", "Si", "Si", "Si", "Si", "Si", "Si", "Si", "Si", "Si", "Si", "Si", "Si", "Si", "Si", "Si", "Si", "Si", "Si", "Si", "Si", "Si", "Si", "Si", "Rh", "Rh", "Rh", "Si", "Si", "Si", "Rh", "Rh", "Te", "Te", "Te", "Rh", "Rh", "Rh", "Te", "Te", "Te", "Rh", "Rh", "Rh", "Te", "Te", "Te"], "cartesian_positions_angstrom": [[-3.833, -0.0, -15.483], [-1.909, 3.31, -15.493], [-0.013, 6.666, -15.507], [0.004, 2.206, -14.103], [-1.905, -1.118, -14.107], [-3.838, 2.216, -14.106], [-1.966, -0.712, -11.492], [-0.33, 1.973, -11.491], [-3.484, 2.049, -11.497], [-4.296, -0.024, -10.798], [-1.748, 3.716, -10.809], [-5.526, 2.975, -10.81], [-1.927, 1.104, -10.057], [-3.868, 4.453, -9.881], [-1.946, 3.434, -8.333], [-3.921, -0.042, -8.316], [-5.701, 3.326, -8.328], [-1.939, 1.125, -7.582], [-5.777, 1.124, -7.468], [-3.84, 4.457, -7.397], [-1.923, 1.11, -5.104], [-3.846, -2.221, -5.104], [0.0, 4.442, -5.104], [0.0, 2.221, -4.318], [-1.923, -1.11, -4.318], [-3.846, 2.221, -4.318], [0.0, 2.221, -1.963], [-1.923, -1.11, -1.963], [-3.846, 2.221, -1.963], [-3.846, 0.0, -1.178], [0.0, 6.662, -1.178], [-1.923, 3.331, -1.178], [-3.846, 0.0, 1.178], [0.0, 6.662, 1.178], [-1.923, 3.331, 1.178], [-1.923, 1.11, 1.963], [-3.846, -2.221, 1.963], [0.0, 4.442, 1.963], [-1.923, 1.11, 4.318], [-3.846, -2.221, 4.318], [0.0, 4.442, 4.318], [0.0, 2.221, 5.104], [-1.923, -1.11, 5.104], [-3.846, 2.221, 5.104], [-4.168, 2.405, 7.424], [-0.326, 2.398, 7.426], [-2.214, -0.947, 7.459], [-4.126, 0.156, 8.13], [-2.212, 3.475, 8.184], [-0.272, 0.17, 8.187], [-1.331, 5.204, 9.794], [-5.332, -1.253, 9.769], [-3.512, 1.909, 9.767], [-3.243, -0.352, 10.55], [-1.571, 2.953, 10.623], [-5.272, 3.206, 10.629], [-1.429, 0.798, 11.646], [-3.331, 4.163, 11.647], [-3.366, 1.93, 13.43], [-5.293, -1.4, 13.433], [-1.458, 5.271, 13.434], [-5.292, 0.825, 14.81], [-1.421, 0.809, 14.879], [-3.348, 4.136, 14.874], [-3.398, -0.279, 16.422], [-5.309, 3.028, 16.443], [-1.449, 3.059, 16.436], [-5.312, 0.827, 17.93], [-1.461, 0.823, 17.942], [-3.383, 4.151, 17.948], [-5.329, -1.394, 19.463], [-1.484, 5.278, 19.45], [-3.4, 1.95, 19.473]]}}], "notes_on_the_results": {"notes": ["a negative interface energy may mean that the two crystals gain by reacting, or may come from where a free chemical potential was put in its range. The barrier is that of the arrangements found, and another search could give a different one", "the search could add or remove atoms at the chemical potentials given, as if from a reservoir, and the interface energy includes what that gained; had the two crystals been their only source, with pure elements left over, the same cells would give −0.21 J/m², or less if those elements reacted in turn"]}, "run_times": ["structure search with the learned potential PET-MAD, 2 runs (73 to 190 atoms): 383 to 897 s each on 16 vCPUs (AMD EPYC, Intel Xeon).", "r²SCAN relaxation in our DFT code (73 atoms): 51 s on 16 vCPUs (AMD EPYC).", "r²SCAN single point in our DFT code (73 atoms): 460 s on 16 vCPUs (Intel Xeon)."]}